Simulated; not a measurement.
{"formula": "C13H16N2O6", "space_group": "P-1", "property": "refractive index and optical absorption", "method": {"name": "r²SCAN+rVV10 by independent particles, moved to HSE06's gap, without excitons, local fields, phonons or spin–orbit coupling", "program": "dft", "known_error": "In our tests on three crystals of molecules or rare-gas atoms the refractive index was 6 to 9% too high, partly because their relaxed cells are denser than the measured ones."}, "notes": ["Local fields, which are strong in a molecule or a molecular ion, would lower the index most along its bonds, and can halve the birefringence, though they hardly changed a carbonate's.", "The onsets rest on HSE06's gap, which is too narrow in such crystals, and leave out excitons, which lower a real edge and so take back much of that error, or reverse it. In our two tests, that gap lay 0.3 and 0.4 eV above the measured edge of absorption.", "Coordinates of k are in the reciprocal axes of the conventional cell.", "The remaining notes are on the crystal's structure and ground state.", "In a crystal of molecules, the gap in r²SCAN+rVV10 was typically 35 to 45% narrower than by G₀W₀ in our tests."], "structure": {"cell": {"a": 8.209, "b": 8.845, "c": 10.775, "alpha": 69.28, "beta": 79.95, "gamma": 63.43}, "sites": [["C", "2i", 0.0351, 0.1415, 0.1122], ["C", "2i", 0.0302, 0.764, 0.4588], ["C", "2i", 0.0252, 0.272, 0.2838], ["C", "2i", 0.0731, 0.7648, 0.5861], ["C", "2i", 0.0918, 0.7414, 0.8041], ["C", "2i", 0.1826, 0.2593, 0.6467], ["C", "2i", 0.2183, 0.1232, 0.2814], ["C", "2i", 0.2304, 0.085, 0.1508], ["C", "2i", 0.2837, 0.2065, 0.0317], ["C", "2i", 0.3486, 0.298, 0.6101], ["C", "2i", 0.3599, 0.6325, 0.112], ["C", "2i", 0.3796, 0.4792, 0.2364], ["C", "2i", 0.4609, 0.2167, 0.0156], ["H", "2i", 0.0021, 0.9651, 0.8808], ["H", "2i", 0.0248, 0.4038, 0.2501], ["H", "2i", 0.0723, 0.3557, 0.6885], ["H", "2i", 0.1862, 0.6128, 0.8656], ["H", "2i", 0.2327, 0.0034, 0.364], ["H", "2i", 0.213, 0.1266, 0.717], ["H", "2i", 0.2487, 0.4711, 0.2631], ["H", "2i", 0.3214, 0.9462, 0.1612], ["H", "2i", 0.2516, 0.7569, 0.1218], ["H", "2i", 0.3252, 0.1606, 0.2885], ["H", "2i", 0.3167, 0.4312, 0.5399], ["H", "2i", 0.3338, 0.612, 0.0247], ["H", "2i", 0.4005, 0.2904, 0.6998], ["H", "2i", 0.4186, 0.5004, 0.3184], ["H", "2i", 0.4556, 0.2022, 0.566], ["H", "2i", 0.4819, 0.3534, 0.2244], ["O", "2i", 0.022, 0.2515, 0.9725], ["O", "2i", 0.1149, 0.7905, 0.3553], ["O", "2i", 0.1172, 0.2685, 0.5257], ["O", "2i", 0.2025, 0.8252, 0.7109], ["O", "2i", 0.4141, 0.8893, 0.9095], ["O", "2i", 0.4678, 0.3509, 0.9107], ["N", "2i", 0.168, 0.2951, 0.9378], ["N", "2i", 0.1914, 0.8225, 0.5865]], "relaxed_in": "r²SCAN+rVV10", "starting_structure": "a measured one from the Crystallography Open Database"}, "values": {"refractive_index_at_long_wavelengths": 1.65, "electronic_permittivity": 2.72, "refractive_index_at_589_nm": 1.68, "refractive_index_at_589_nm_by_polarisation": {"at 33° from b": 1.55, "at 42° from c": 1.67, "at 24° from a": 1.8}, "birefringence_at_long_wavelengths": 0.216, "birefringence_at_589_nm": 0.249, "abbe_number": 31, "onset_of_direct_absorption_at_1_per_μm_eV": 4.56, "onset_above_band_gap_eV": 0.09, "onset_of_direct_absorption_at_10_per_μm_eV": 4.69, "direct_absorption_at_589_nm_per_μm": 0, "efficiency_of_an_ideal_solar_cell_0.5_μm_thick_by_direct_absorption_percent": 0.0}, "ground_state": {"method": "r²SCAN+rVV10", "program": "dft", "energy_above_hull_meV_per_atom": 311, "magnetic_order": "none"}, "notes_on_the_results": {"notes": ["Every transition is moved up by 1.08 eV, which makes the least direct gap 4.49 eV, as in HSE06. The band gap in HSE06 is 4.46 eV, and without phonons nothing is absorbed between the two.", "The transition across r²SCAN+rVV10's least direct gap, at a point near k = (0.13, 0.33, 0.42), is forbidden or nearly so: its Kane energy 2|p|²/m is under 0.01 eV. The first transition at that point whose mean Kane energy is 1 eV or more lies 0.61 eV higher.", "Some polarisation reaches 1 per μm at 4.49 eV, and at 4.84 eV all of them do, a spread of 0.35 eV. The first polarisation lies at 29° from a and the last at 48° from c, 89° apart. In between, the strongest absorption falls back to 1.7 per μm, at 4.54 eV.", "Up to 11 eV, the mean ε₂, smoothed by 0.1 eV, has peaks of 3.8 at 5.0 eV, 0.58 at 6.0 eV, 0.68 at 6.4 eV and 1.0 at 7.8 eV.", "The remaining notes are on the crystal's structure and ground state.", "Its volume ends 9% smaller than in the measured structure from which it began. The calculation leaves out thermal and zero-point expansion."]}, "run_times": {"this_property": ["HSE06 single point with band energies (74 atoms, 12 k-points, bands at 7 k-points): 60 s on 32 vCPUs (Intel Xeon).", "r²SCAN+rVV10 single point with independent-particle optics (74 atoms, 32 k-points, 281 bands, k·p interpolation between the k-points): 2.4 min on 16 vCPUs (Intel Xeon).", "r²SCAN+rVV10 single point with independent-particle optics (74 atoms, 32 k-points, 1 k-point for the optics, 100 empty bands): 48 s on 16 vCPUs (Intel Xeon).", "Together these used 83 vCPU-minutes."]}}